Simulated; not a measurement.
{"formula": "Li2Ni3F8", "space_group": "C2/m", "property": "magnetic ground state among collinear orders", "method": {"name": "r²SCAN+U (U = 2.4 eV on Ni)", "program": "dft", "known_error": "On oxides and halides with a U in our tests, it told rightly whether a magnet has a net moment or is an antiferromagnet in 158 of 184, missed measured ordered moments by 0.3 μB on average, and gave an order to 10 of 11 that really have none. Its competing phases and elements may have used any of our builds. Put on one zero, their energies agreed within 0.13 meV per atom in nine of ten, but about one magnetic run in fifty ended in another state."}, "notes": ["The moments are spins alone, and a site's is that within a sphere whose radius is about 0.4 of its atom's shortest bond.", "A label such as Ni1 counts that element's sites, in the structure's order.", "In our tests on five chlorides and bromides, the gap in r²SCAN with a U was up to 1.5 eV too narrow. We have tested no fluoride, whose gap may be several eV too narrow."], "caution": "Some of these results are doubtful; see the notes after them.", "structure": {"cell": {"a": 10.038, "b": 6.016, "c": 5.16, "beta": 111.76}, "sites": [["Li", "4i", 0.3215, 0, 0.8619], ["Ni", "2a", 0, 0, 0], ["Ni", "4h", 0, 0.26, 0.5], ["F", "4i", 0.1154, 0, 0.744], ["F", "4i", 0.3833, 0, 0.2567], ["F", "8j", 0.1108, 0.2415, 0.252]], "relaxed_in": "r²SCAN+U (U = 2.4 eV on Ni)", "starting_structure": "a calculated one from the Alexandria database"}, "values": {"magnetic_order": "ferromagnetic", "kind_of_order_is_decided_in_this_method": false, "net_moment_μB_per_formula_unit": 6.0, "magnetisation_T": 0.48, "site_moments_μB": {"Ni1": 1.75, "Ni2": 1.74, "F1": 0.08, "F2": 0.07, "F3": 0.06}, "list_of_orders": [{"order": "spins opposed in none of the Ni2–Ni2 pairs at 2.89 Å, none of the Ni1–Ni2 pairs at 3.02 Å, all at 4.93 Å and all of the Ni2–Ni2 pairs at 5.02 Å", "energy_meV_per_magnetic_atom": -0.2}, {"order": "parallel spins", "energy_meV_per_magnetic_atom": 0}, {"order": "spins opposed in none of the Ni2–Ni2 pairs at 2.89 Å, half of the Ni1–Ni2 pairs at 3.02 Å, half at 4.93 Å and all of the Ni2–Ni2 pairs at 5.02 Å", "energy_meV_per_magnetic_atom": 1.0}, {"order": "spins opposed in all of the Ni2–Ni2 pairs at 2.89 Å, none of the Ni1–Ni2 pairs at 3.02 Å, half at 4.93 Å and half of the Ni2–Ni2 pairs at 5.02 Å", "energy_meV_per_magnetic_atom": 1.1}]}, "ground_state": {"method": "r²SCAN+U", "program": "dft", "energy_above_hull_meV_per_atom": 41}, "notes_on_the_results": {"notes": ["By their coarse meshes of k-points, the list's energies can be several meV off.", "The magnetic order is undecided, since the lowest states are too close to rank with confidence. One of them has opposed spins and no net moment, and the values are for another.", "No state is clearly lower than this one, of those found from 15 collinear starts. The list's distances and energies, per Ni, are from rougher runs with fewer k-points, on the structure relaxed from parallel spins. With the full k-points, and relaxed only where that promised a gain, the best other state lies 0.2 meV per Ni lower. That is so slight that parallel spins are shown by convention. In the rougher runs, an opposed order at +1.1 meV per Ni has a gap in r²SCAN+U that is 0.16 eV wider than parallel spins'. The list leaves out further states, from +1.0 up."]}}